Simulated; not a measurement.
{"formula": "Pb2ZrTiO6", "space_group": "I4mm", "property": "piezoelectric response", "method": {"name": "r²SCAN, from the Berry phases and stresses of strained cells, the Born charges and the vibrations at Γ, at 0 K", "program": "dft", "known_error": "In our tests of r²SCAN on three crystals like wurtzite, d₃₃ was 2 to 20% from the measured one, and a soft crystal's coefficients, or those whose electrons' and atoms' parts largely cancel, can be much further off."}, "notes": ["The values leave out spin–orbit coupling.", "The remaining notes are on the crystal's structure and ground state.", "The gap in r²SCAN is typically 20 to 30% too narrow, by our tests."], "caution": "Some of these results are doubtful; see the notes after them.", "values": {"largest_longitudinal_e_C_per_m2": null, "largest_longitudinal_d_pC_per_N": null, "largest_shear_d_pC_per_N": null, "size_of_hydrostatic_d_pC_per_N": null, "largest_longitudinal_g_mV_m_per_N": null, "largest_thickness_coupling_k2_percent": null, "largest_shear_thickness_coupling_k2_percent": null, "largest_clamped_film_e31f_C_per_m2": null, "largest_harvesting_figure_GPa": null, "e_C_per_m2": null, "d_pC_per_N": null}, "structure": {"cell": {"a": 5.679, "c": 8.428}, "sites": [["Pb", "4b", 0, 0.5, 0], ["Zr", "2a", 0, 0, 0.2235], ["Ti", "2a", 0, 0, 0.7208], ["O", "2a", 0, 0, 0.4527], ["O", "2a", 0, 0, 0.9351], ["O", "8c", 0.2427, 0.2427, 0.6829]], "relaxed_in": "r²SCAN", "starting_structure": "an ordered model of a disordered alloy, made by putting other elements into a structure from the Materials Project or the Crystallography Open Database and relaxing it with the learned potential PET-OMat"}, "ground_state": {"method": "r²SCAN", "program": "dft", "energy_above_hull_meV_per_atom": 31, "magnetic_order": "none"}, "notes_on_the_results": {"notes": ["No reliable coefficients were found. The lowest vibration at Γ has a frequency of 12i cm⁻¹, which is within its error of zero, so the calculation can't tell whether the crystal would distort. That vibration's kinetic energy is 56% Pb and 35% O.", "The remaining notes are on the crystal's structure and ground state.", "Another structure of this formula, one from the Materials Project in space group P4mm, lies 10 meV per atom below the crystal."]}, "run_times": {"this_property": ["r²SCAN DFPT Γ-point phonons, permittivity and Born charges with their ground state (10 atoms, 75 k-points, 75-point k-mesh for the density and further k-points of its own for the field's response): 17 s on 16 vCPUs (AMD EPYC).", "r²SCAN DFPT Γ-point phonons with their ground state (10 atoms, 7×7×7 k-mesh): 32 s on 16 vCPUs (AMD EPYC).", "Together these used 13 vCPU-minutes."]}}